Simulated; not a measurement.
{"formula": "Li4Sr3Si2N6", "space_group": "C2/m", "property": "surface energy and band edges", "of": {"face": "(1 1 0)", "terminations": ["N, with LiSr at 0.20 Å beneath it as cut", "Sr, with N at 0.78 Å beneath it as cut"]}, "method": {"name": "r²SCAN on a slab", "program": "dft"}, "notes": ["The cut breaks 19.8 Sr–N (2.62 to 3.04 Å) and 5.7 Li–N (2.02 Å) bonds per nm², for the two new faces together.", "The slab's two sides differ, so its energy and stress are their means, and any pair of numbers is in the order of the terminations.", "The slab is bare and stoichiometric. A learned potential (PET-OMat) chose its cut.", "The remaining notes are on the crystal's structure and ground state.", "The gap in r²SCAN is typically 20 to 30% too narrow, by our tests."], "caution": "Some of these results are doubtful; see the notes after them.", "values": {"mean_surface_energy_J_per_m2": null, "ionisation_energy_eV": null, "electron_affinity_eV": null}, "structure": {"cell": {"a": 6.116, "b": 9.649, "c": 6.193, "beta": 89.73}, "sites": [["Li", "8j", 0.1382, 0.324, 0.1206], ["Sr", "2a", 0, 0, 0], ["Sr", "4h", 0, 0.1919, 0.5], ["Si", "4i", 0.39, 0, 0.3277], ["N", "4i", 0.3185, 0, 0.6212], ["N", "8j", 0.1991, 0.3499, 0.7956]], "relaxed_in": "r²SCAN", "starting_structure": "a calculated one from the Materials Project", "slab": {"atoms": 45, "thickness_A": 15.5, "surface_cell": {"a": 5.71, "b": 6.19, "gamma": 89.9}}}, "ground_state": {"method": "r²SCAN", "program": "dft", "energy_above_hull_meV_per_atom": 0, "magnetic_order": "none"}, "notes_on_the_results": {"notes": ["As cut, the slab has an electric field inside, from a polar cut or from charge that passes between its sides, and it wasn't relaxed. Another termination of this face needn't have one. Such a field tilts a slab's levels, and makes its energy depend on its thickness. So its figures are unreliable, and none is given as a value."], "on_the_method": {"known_error": "None applies, since it gives no value."}}, "run_times": {"this_property": ["The learned potential PET-OMat, first guess at the structure, which DFT may not use (15 atoms): 8 s on 4 vCPUs (Intel Xeon).", "The learned potential PET-OMat, screening and relaxations of candidate slabs, 3 runs (at most 128 atoms): from 95 s (1 face) to 19 min (16 faces) on 16 vCPUs (AMD EPYC), summing to 23 min.", "r²SCAN relaxation in a fixed cell (45 atoms, 6 k-points, cell with vacuum, 7 steps): 22 s on 16 vCPUs (Intel Xeon).", "r²SCAN relaxation in a fixed cell (60 atoms, 6 k-points, cell with vacuum, 7 steps): 47 s on 4 vCPUs (Intel Xeon 6975P-C).", "r²SCAN single point, 4 runs: from 16 s (30 atoms, 90 k-points) to 93 s (60 atoms, 15 k-points, cell with vacuum) on 4 vCPUs, summing to 3.5 min.", "r²SCAN relaxation in a fixed cell, 4 runs (cell with vacuum): from 26 s (75 atoms, 6 k-points, 5 steps) to 51 s (90 atoms, 8 k-points, 5 steps) on 16 vCPUs (AMD EPYC), summing to 2.7 min.", "r²SCAN single point, 14 runs: from 11 s (30 atoms, 105 k-points) to 2.0 min (45 atoms, 90 k-points, cell with vacuum) on 16 vCPUs (AMD EPYC), summing to 8.3 min.", "r²SCAN single point, 2 runs (15 atoms): 9 s (4×4×4 k-mesh) and 11 s (80 k-points) on 4 vCPUs (AMD EPYC).", "r²SCAN single point with band energies, 3 runs (cell with vacuum): from 57 s (75 atoms, 12 k-points, bands at 29 k-points) to 77 s (90 atoms, 15 k-points, bands at 17 k-points) on 16 vCPUs (AMD EPYC), summing to 3.4 min.", "r²SCAN single point with band energies, 2 runs (15 atoms, bands at 1 k-point): 6 s (48 k-points) and 8 s (45 k-points) on 4 vCPUs (AMD EPYC).", "HSE06 single point with band energies (15 atoms, 48 k-points, bands at 1 k-point): 11 s on 16 vCPUs (AMD EPYC).", "HSE06 single point, 3 runs (6 k-points, cell with vacuum): from 51 s (45 atoms) to 93 s (60 atoms) on 16 vCPUs (AMD EPYC), summing to 3.8 min.", "Together these used 11 vCPU-hours.", "These runs were for 5 cuts of its faces together."]}}